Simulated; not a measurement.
{"formula": "Ag2BeSiTe4", "space_group": "I-4", "property": "Seebeck coefficient against doping and temperature", "of": {"carriers": "holes"}, "method": {"name": "Boltzmann equation at a constant relaxation time, on r²SCAN's bands with spin–orbit coupling and without rVV10", "program": "The DFT code and BoltzTraP2 26.3.1"}, "notes": ["BoltzTraP2 interpolated the bands from 294 k-points that symmetry leaves distinct, and misses further points near the edges by about 1 meV.", "Each mass is that of one parabolic band with as many holes and the same conductivity or Seebeck coefficient.", "The values without an axis are for grains of all orientations side by side.", "While one sign of carrier conducts, the coefficient depends on how the relaxation time changes with energy, and not on its length. The second set of values has scattering in proportion to the density of states, which in doped crystals missed measurements by more, nearly always falling short, and sometimes had the wrong sign.", "Doping only moves the Fermi level in the static crystal's bands, which is crude at 10²¹ per cm³. Phonon drag and polarons are left out, and whether the crystal can be so doped or so heated isn't calculated.", "The remaining notes are on the crystal's structure and ground state.", "r²SCAN+rVV10 puts Cu's and Ag's filled d levels too high, so such a compound's gap is typically 0.6 to 1.1 eV too narrow, and can close.", "With spin–orbit coupling a gap in r²SCAN+rVV10 is usually too narrow, so it needn't be nearer the real one than the gap without."], "caution": "Some of these results are doubtful; see the notes after them.", "structure": {"cell": {"a": 6.231, "c": 11.378}, "sites": [["Ag", "2a", 0, 0, 0], ["Ag", "2c", 0, 0.5, 0.25], ["Be", "2b", 0, 0, 0.5], ["Si", "2d", 0, 0.5, 0.75], ["Te", "8g", 0.2119, 0.2455, 0.6205]], "relaxed_in": "r²SCAN+rVV10", "starting_structure": "a calculated one from the Alexandria database"}, "values": {"net_doping_per_cm3": [1e+18, 1e+19, 1e+20, 1e+21], "seebeck_coefficient_microvolt_per_K": {"300 K": [375, 199, 94, 40], "600 K": [523, 332, 177, 77], "900 K": [609, 420, 242, 107]}, "seebeck_coefficient_with_scattering_by_density_of_states_microvolt_per_K": {"300 K": [294, 116, 26, -2], "600 K": [406, 216, 70, 1], "900 K": [481, 291, 120, 13]}, "seebeck_coefficient_by_axis_microvolt_per_K": {"a": {"300 K": [396, 215, 99, 39], "600 K": [537, 344, 182, 75], "900 K": [614, 426, 244, 105]}, "c": {"300 K": [351, 176, 85, 42], "600 K": [499, 310, 168, 80], "900 K": [598, 408, 237, 111]}}, "conductivity_over_relaxation_time_1e18_per_ohm_m_s": {"300 K": [0.072, 0.67, 5.5, 39], "600 K": [0.058, 0.57, 5.1, 36], "900 K": [0.048, 0.47, 4.4, 32]}, "conductivity_over_relaxation_time_by_axis_1e18_per_ohm_m_s": {"a": {"300 K": [0.059, 0.59, 5.5, 40], "600 K": [0.055, 0.54, 5.1, 37], "900 K": [0.048, 0.47, 4.5, 33]}, "c": {"300 K": [0.098, 0.84, 5.3, 38], "600 K": [0.064, 0.62, 5.0, 35], "900 K": [0.049, 0.48, 4.3, 31]}}, "undoped_seebeck_coefficient_microvolt_per_K": {"600 K": -82, "900 K": -6}, "undoped_seebeck_coefficient_with_scattering_by_density_of_states_microvolt_per_K": {"600 K": 112, "900 K": 46}, "undoped_seebeck_coefficient_by_axis_microvolt_per_K": {"a": {"600 K": -157, "900 K": -52}, "c": {"600 K": 77, "900 K": 101}}, "undoped_conductivity_over_relaxation_time_1e18_per_ohm_m_s": {"600 K": 8.5e-05, "900 K": 0.0061}, "undoped_conductivity_over_relaxation_time_by_axis_1e18_per_ohm_m_s": {"a": {"600 K": 8.7e-05, "900 K": 0.0064}, "c": {"600 K": 8.2e-05, "900 K": 0.0055}}, "undoped_carriers_of_each_sign_per_cm3": {"600 K": 690000000000000.0, "900 K": 6.3e+16}, "fermi_level_below_the_valence_band_top_eV": {"300 K": [-0.05, 0.02, 0.14, 0.37], "600 K": [-0.17, -0.04, 0.11, 0.35], "900 K": [-0.32, -0.14, 0.05, 0.32]}, "conductivity_mass_in_electron_masses": {"300 K": [0.39, 0.42, 0.52, 0.72], "600 K": [0.49, 0.5, 0.55, 0.78], "900 K": [0.59, 0.59, 0.64, 0.88]}, "seebeck_mass_in_electron_masses": {"300 K": [0.4, 0.44, 0.72, 1.3], "600 K": [0.63, 0.66, 0.85, 1.3], "900 K": [0.86, 0.88, 0.98, 1.3]}, "highest_power_factor_over_relaxation_time_1e10_W_per_m_K2_s": {"300 K": 6.8, "600 K": 23, "900 K": 38}, "doping_at_that_power_factor_per_cm3": {"300 K": 4e+20, "600 K": 6e+20, "900 K": 6e+20}, "seebeck_coefficient_at_that_power_factor_microvolt_per_K": {"300 K": 59, "600 K": 99, "900 K": 133}, "with_a_coefficient_of_at_least_100_microvolt_per_K": {"highest_power_factor_over_relaxation_time_1e10_W_per_m_K2_s": {"300 K": 4.5, "600 K": 23}, "doping_at_that_power_factor_per_cm3": {"300 K": 8e+19, "600 K": 5e+20}, "seebeck_coefficient_at_that_power_factor_microvolt_per_K": {"300 K": 101, "600 K": 100}}, "gap_of_these_bands_eV": 1.11}, "ground_state": {"method": "r²SCAN+rVV10", "program": "dft", "energy_above_hull_meV_per_atom": 4, "magnetic_order": "none"}, "notes_on_the_results": {"notes": ["The bands have a gap of 1.11 eV, against a gap of 1.27 eV without spin–orbit coupling.", "Within 0.3 eV of their top, the valence bands have maxima at Γ (one valley) and at Γ (one valley, 0.18 eV lower).", "The undoped values hang on the gap, and the coefficient above all on the assumption that electrons and holes have the same relaxation time. At 600 and 900 K the two sets disagree even in its sign, so the bands alone don't settle it. At 600 and 900 K they hold only for a perfect crystal, since a real one's defects can outnumber so few carriers. At 600 K the coefficient can be tens of μV/K off, since the sums count no state over 18 kT from the Fermi level. At 300 K the gap is too wide for the sums to give them.", "The highest power factor is sought among the dopings of 10¹⁷ to 10²¹ per cm³ that give the coefficient the carriers' own sign, and leave the Fermi level within 0.5 eV of the gap. At 300 and 600 K its coefficient is under 100 μV/K in size, so the carriers' own conduction of heat would leave a poor thermoelectric."], "on_the_method": {"known_error": "In our only tests with gaps over 1 eV in r²SCAN, on three oxides and TiCoSb, whose gaps reach 2.2 eV, it fell short of all 14 measured coefficients, typically by a third."}}, "run_times": {"this_property": ["r²SCAN single point, 2 runs (8 atoms): 8 s (4×4×4 k-mesh) and 15 s (200 k-points) on 4 vCPUs (AMD EPYC).", "r²SCAN single point with band energies, 2 runs (8 atoms, 4×4×4 k-mesh): 15 s (bands at 23 k-points) and 23 s (bands at 63 k-points) on 4 vCPUs (AMD EPYC).", "r²SCAN+SOC single point with band energies, 3 runs (8 atoms, 4×4×4 k-mesh): from 18 s (bands at 34 k-points) to 60 s (bands at 160 k-points) on 16 vCPUs (AMD EPYC), summing to 2.1 min.", "r²SCAN+SOC single point with band energies (8 atoms, 4×4×4 k-mesh, bands at 3 k-points): 24 s on 4 vCPUs (AMD EPYC).", "BoltzTraP2, band interpolation and Boltzmann transport (8 atoms, 14 bands, 294 irreducible k-points): 16 s on 4 vCPUs (AMD EPYC).", "BoltzTraP2, band interpolation and search for valleys (8 atoms, 14 bands, 294 irreducible k-points): 11 s on 4 vCPUs (AMD EPYC).", "Together these used 41 vCPU-minutes."]}}